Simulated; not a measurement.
{"formula": "InN", "space_group": "P6_3mc", "property": "orbital make-up of the electronic states", "method": {"name": "r²SCAN, with Löwdin's projections of the states", "program": "our DFT code", "known_error": "In our tests on 61 crystals, our DFT code and VASP agreed within 0.05 eV on a centre and 1 point on a share nine times in ten, but another choice of orbitals often changes a share by 10 to 60% of itself, and typically moves a centre by 0.1 eV, or by 0.3 for an early metal's d and 0.7 for a metal's p."}, "notes": ["Our DFT code projects the states on free atoms' orbitals, made orthogonal by Löwdin's method, and our own script averages over energy, so counts and shares are approximate.", "A shell's centre is the mean energy of the middle 80% of its filled states, over all its element's atoms, and its marks are the means around their 10% and 90% points. Its count includes its share of the bonds, so a formally empty shell has one too.", "Energies are from the valence-band top, and states are counted down to −12 eV, or −17 for In 5s. A shell may have gaps between its marks, so its centre is a mean and needn't be a level. Weight in a distant band can pull a mark far out, and the centre too.", "The shares of the highest filled and the lowest empty state are means over any states that are degenerate with them. Those within 0.3 eV can differ, since a flatter band nearby can outweigh that state.", "The rest of the states lies in shells that aren't named, such as most elements' outer s, or in no orbital, as between the atoms.", "These states are calculated without spin–orbit coupling, which would split In 5p."], "caution": "Some of these results are doubtful; see the notes after them.", "values": {"filled_shells": {"In 5s": {"electrons_per_atom": 0.8, "centre_eV": -5.61, "lower_mark_eV": -14.1, "upper_mark_eV": -2.7}, "In 5p": {"electrons_per_atom": 1.0, "centre_eV": -3.33, "lower_mark_eV": -10.1, "upper_mark_eV": -1.1}, "N 2p": {"electrons_per_atom": 4.2, "centre_eV": -2.29, "lower_mark_eV": -4.9, "upper_mark_eV": -0.7}}, "shares_within_0.3_eV_of_the_valence_band_top_percent": {"N 2p": 92, "In 5p": 3, "the rest": 5}, "shares_within_0.3_eV_of_the_conduction_band_bottom_percent": {"In 5s": 41, "N 2p": 30, "In 5p": 2, "the rest": 27}, "shares_of_the_highest_filled_state_percent": {"N 2p": 94, "In 5p": 1, "the rest": 5}, "shares_of_the_lowest_empty_state_percent": {"In 5s": 46, "N 2p": 23, "In 5p": 1, "the rest": 30}}, "structure": {"cell": {"a": 3.548, "c": 5.722}, "sites": [["In", "2b", "1/3", "2/3", 0], ["N", "2b", "1/3", "2/3", 0.3794]], "relaxed_in": "r²SCAN", "starting_structure": "a measured one from the Crystallography Open Database"}, "ground_state": {"method": "r²SCAN", "program": "our DFT code", "energy_above_hull_meV_per_atom": 0, "magnetic_order": "none"}, "notes_on_the_results": {"notes": ["What a shell has below the lowest energy that is counted, as in the 2s bands of N, O and F, is left out, so its count can be short. That limit may run through a band here, so the marks and centres of In 5p may depend on it.", "At the conduction-band bottom the band is so light that few k-points lie near it, so the shares within 0.3 eV of it may be off by 10 points.", "The remaining notes are on the crystal's structure and ground state.", "In r²SCAN, a gap as narrow as this crystal's is often half the real one, or less."]}, "run_times": {"this_property": ["Our DFT code, r²SCAN single point with density of states (4 atoms, 864 k-points, 3,240-point k-mesh for the density of states): 11 s on 4 vCPUs (AMD EPYC)."]}}